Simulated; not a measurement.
{"formula": "Ni3S4", "space_group": "Fd-3m", "property": "relaxed structure and ground state", "method": {"name": "PBE0", "program": "dft", "in_general": "The crystal is relaxed with density functional theory in a plane-wave PAW code, using PBE0, a hybrid functional with a quarter of exact exchange, with spin. DFT starts from a learned potential's guess (PET-MAD or PET-OMat) where that lies near the starting structure, and from the starting structure too where the guess goes far. A few collinear magnetic orders are tried wherever a moment survives, and the relaxation keeps the starting symmetry unless such an order lowers it. All this is at 0 K, for perfectly ordered crystals, without zero-point energy, spin–orbit coupling, a Hubbard U or long-range dispersion forces. Here r²SCAN relaxes each crystal first and searches its magnetic orders. PBE0 then relaxes it again on a coarser k-mesh, and its energy is corrected to the usual mesh by the change that r²SCAN shows between the two. In HSE06, where we tested it, that leaves an error of about 2 meV per atom in an insulator, and up to 20 in a metal. Where both functionals give a crystal no moments and a gap of over 0.15 eV, and r²SCAN shows that the coarser mesh displaces its structure, that is corrected in the same way.", "caveats": ["Elemental Ni's magnetic order and energy are in doubt, since its d orbitals have several states. In our tests in HSE06, a ferromagnet of lower symmetry lay 0.05 eV per atom below the cubic one that was compared."]}, "notes": ["PBE0 began from r²SCAN's result, and ran on a coarser k-mesh. Its energy is corrected to the usual mesh by the change that r²SCAN shows between the two, which in a metal leaves it uncertain by 5 to 20 meV per atom.", "Elemental Ni's magnetic order and energy are in doubt, since its d orbitals have several states. In our tests in HSE06, a ferromagnet of lower symmetry lay 0.05 eV per atom below the cubic one that was compared."], "structure": {"origin_choice": 2, "cell": {"a": 9.614}, "sites": [["Ni", "8a", 0.125, 0.125, 0.125], ["Ni", "16d", 0.5, 0.5, 0.5], ["S", "32e", 0.2578, 0.2578, 0.2578]], "relaxed_in": "PBE0", "starting_structure": "a measured one from the Crystallography Open Database", "before_relaxation": {"space_group": "Fd-3m", "origin_choice": 2, "cell": {"a": 9.457}, "sites": [["Ni", "8a", 0.125, 0.125, 0.125], ["Ni", "16d", 0.5, 0.5, 0.5], ["S", "32e", 0.26, 0.26, 0.26]]}}, "values": {"volume_Å3_per_atom": 15.87, "density_g_per_cm3": 4.55, "formation_energy_eV_per_atom": -0.483, "band_gap_eV": 0.0, "magnetic_order": "ferrimagnetic", "net_spin_moment_μB_per_formula_unit": 0.0, "largest_atomic_spin_moment_μB": 1.43}, "measured": ["Measured at an unlisted temperature: a = 9.457 Å (Arkiv for Mineralogi och Geologi 24, 1, 1947; COD 9009863). Cells that old were often given in kX units, and so may be 0.2% too short. The relaxed volume is 5.1% larger. In the measured cell, the relaxed fractional coordinates put every atom within 0.04 Å of its measured place."], "notes_on_the_results": {"notes": ["Relaxed Ni₃S₄: space group Fd-3m, 14 atoms in the primitive cell, 15.87 Å³ per atom, 4.55 g/cm³", "Neighbours: Ni1 has 4 S at 2.21 Å [NiS₄ tetrahedron]. Ni2 has 6 S at 2.33 Å [NiS₆ octahedron, angles 86 to 94°]. S has 4 Ni (1 at 2.21 and 3 at 2.33 Å). The shortest Ni–Ni distance is 3.40 Å.", "Formation energy: −0.483 eV per atom, from fcc Ni (space group Fm-3m, antiferromagnetic in the lowest state that our search found in PBE0, unlike the real metal) and orthorhombic S₈ (space group Fddd).", "Magnetism: ferrimagnetic, with no net moment. Spins are parallel out to 3.40 Å, and opposed in all of the Ni1–Ni2 pairs at 3.99 Å and in none of the Ni1–Ni1 pairs at 4.16 Å. The moments within atomic spheres, whose radii are about 0.4 of each atom's shortest bond and so grow with it, are Ni1 1.43, Ni2 −1.17, S 0.15 μB. This order is the lowest that a search in r²SCAN found from 11 collinear starts.", "r²SCAN had relaxed the crystal to 14.93 Å³ per atom.", "Band gap (PBE0): none, so it is a metal. The run keeps the crystal's symmetry, so it would miss a gap that needs orbitals or charges to order."]}, "run_times": {"this_calculation": ["r²SCAN single point, 14 runs: from 6 s (14 atoms, 4×4×4 k-mesh, spin-polarised) to 85 s (28 atoms, 108 k-points, spin-polarised, light settings) on 4 vCPUs, summing to 3.7 min.", "r²SCAN single point (28 atoms, 108 k-points, spin-polarised, light settings): 4 s on one H100 GPU.", "r²SCAN relaxation (14 atoms, 6×6×6 k-mesh, spin-polarised, 5 steps): 27 s on 4 vCPUs (Intel Xeon 6975P-C).", "r²SCAN single point, 5 runs (14 atoms, 6×6×6 k-mesh, spin-polarised, light settings): 28 s to 6.9 min each on 4 vCPUs, summing to 14 min.", "r²SCAN single point (14 atoms, 6×6×6 k-mesh, spin-polarised, light settings): 18 s on 16 vCPUs (AMD EPYC).", "r²SCAN+U single point (14 atoms, 4×4×4 k-mesh, spin-polarised): 65 s on 4 vCPUs (AMD EPYC 9R45).", "r²SCAN+U single point (28 atoms, 108 k-points, spin-polarised, light settings): 2.2 min on one H100 GPU.", "r²SCAN+U search for the lowest filling of the orbitals, 2 runs (14 atoms, 16 k-points, spin-polarised, light settings): 32 s to 4.5 min each on 4 vCPUs (Intel Xeon Platinum 8375C).", "r²SCAN+U single point, 24 runs (14 atoms): from 5 s (6×6×6 k-mesh, light settings) to 2.9 min (6×6×6 k-mesh, spin-polarised, light settings) on 4 vCPUs, summing to 23 min.", "r²SCAN+U single point (28 atoms, 108 k-points, spin-polarised, light settings): 39 s on 16 vCPUs (AMD EPYC).", "r²SCAN+U single point, with its SCF unconverged (28 atoms, 108 k-points, spin-polarised, light settings): 39 min on 4 vCPUs (Intel Xeon 6975P-C).", "PBE0 single point, 4 runs (14 atoms, 4×4×4 k-mesh, spin-polarised): 2.5 to 14 min each on 16 vCPUs, summing to 24 min.", "PBEsol+U single point, 7 runs (14 atoms, 16 k-points, spin-polarised): 4 to 24 s each on 4 vCPUs, summing to 1.8 min.", "PBEsol+U search for the lowest filling of the orbitals (14 atoms, 16 k-points, spin-polarised, light settings): 5 s on 4 vCPUs (Intel Xeon 6975P-C).", "PBEsol+U single point (14 atoms, 16 k-points, spin-polarised): 2.5 min on 4 vCPUs (AMD EPYC 7571).", "PBE0 relaxation, 2 runs (14 atoms, 4×4×4 k-mesh, spin-polarised, 5 steps): 10 to 16 min each on 16 vCPUs.", "Together these used 20 vCPU-hours and 2.3 min of an H100."]}}